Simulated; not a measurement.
{"formula": "La2RhIrAs2O2", "space_group": "P-4m2", "property": "electric field gradients and quadrupole couplings", "method": {"name": "r²SCAN", "program": "dft", "known_error": "These runs use's own PAW data, which differ from the ground state's."}, "notes": ["The gradients are for atoms at rest. Vzz is the tensor's principal value of largest size. A coupling is the size of eQVzz/h, for the isotope's tabulated quadrupole moment Q (Stone, IAEA, INDC(NDS)-0833, 2021). A site's number counts its element's sites in the structure's order.", "Spin–orbit coupling is left out, which can move the gradients at and beside Ir. In our tests it moved some heavy elements' by next to nothing, and Bi's in Bi₂Se₃ by over half."], "caution": "Some of these results are doubtful; see the notes after them.", "values": {"sites": {"La": {"Vzz_1e21_V_per_m2": 4.42, "asymmetry": 0.06, "isotope": "139La", "quadrupole_coupling_size_MHz": 22.0, "highest_NQR_line_MHz": 4.72}, "Rh": {"Vzz_1e21_V_per_m2": 0.36, "asymmetry": 0.0}, "Ir": {"Vzz_1e21_V_per_m2": 2.2, "asymmetry": 0.0, "Vzz_axis": "along c", "isotope": "191Ir", "quadrupole_coupling_size_MHz": 43.5, "highest_NQR_line_MHz": 21.7}, "As": {"Vzz_1e21_V_per_m2": -6.19, "asymmetry": 0.12, "isotope": "75As", "quadrupole_coupling_size_MHz": 46.6, "highest_NQR_line_MHz": 23.3}, "O1": {"Vzz_1e21_V_per_m2": 1.07, "asymmetry": 0.0, "isotope": "17O", "quadrupole_coupling_size_MHz": 0.664, "highest_NQR_line_MHz": 0.199}, "O2": {"Vzz_1e21_V_per_m2": 1.03, "asymmetry": 0.0, "isotope": "17O", "quadrupole_coupling_size_MHz": 0.639, "highest_NQR_line_MHz": 0.192}}}, "structure": {"cell": {"a": 4.091, "c": 8.684}, "sites": [["La", "2g", 0, 0.5, 0.36], ["Rh", "1a", 0, 0, 0], ["Ir", "1b", 0.5, 0.5, 0], ["As", "2g", 0, 0.5, 0.8435], ["O", "1c", 0.5, 0.5, 0.5], ["O", "1d", 0, 0, 0.5]], "relaxed_in": "r²SCAN", "starting_structure": "a calculated one from the Open Quantum Materials Database"}, "ground_state": {"method": "r²SCAN", "program": "dft", "energy_above_hull_meV_per_atom": 0, "magnetic_order": "none"}, "notes_on_the_results": {"notes": ["At Ir, a coarser mesh of k-points changes the gradient by 23%.", "By Löwdin's projections in the DFT code, Ir's d orbitals hold 8.07 electrons, and dxy + dx²−y² − (dxz + dyz)/2 − dz² is −0.13, with z along the axis of Vzz. These counts move charge from anions to cations, so they compare only between sites with like neighbours, and to about 0.03 electron. A positive imbalance makes Vzz more positive, but uneven p orbitals, which aren't counted, often outweigh it.", "The gradient at Ir is less sure than the known error says.", "At La, Rh, As, O1 and O2, a coarser mesh of k-points may change the gradient by up to a quarter, or by 0.04 × 10²¹ V/m² where it is small."]}, "run_times": {"this_property": ["r²SCAN single point with electric field gradients (8 atoms, 2,700 k-points): 2.6 min on 4 vCPUs (Intel Xeon).", "r²SCAN single point with electric field gradients on a coarser k-mesh as a check (8 atoms, 1,210 k-points): 31 s on 4 vCPUs (Intel Xeon).", "r²SCAN single point (8 atoms, 576 k-points): 37 s on 4 vCPUs (AMD EPYC).", "Together these used 15 vCPU-minutes."]}}